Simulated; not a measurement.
{"formula": "ScCrO3", "space_group": "Pnma", "property": "quasiparticle band gap", "method": {"name": "G₀W₀ from r²SCAN, without phonons or spin–orbit coupling, but for the values that name the coupling", "program": "VASP 6.6.1", "known_error": "In our tests on 16 magnetic insulators of 3d metals, G₀W₀ from r²SCAN missed the measured gap, mostly an optical one, by 0.35 eV on average and by 1.1 at worst, and was usually too narrow."}, "notes": ["The d orbitals of Cr are filled as in the ground state, but neither r²SCAN nor G₀W₀ has a U.", "Excitations within a partly filled d shell can absorb light far below this gap.", "VASP gives the quasiparticle levels, in the ground state's magnetic order, and our own scripts extrapolate them in k-points and basis and interpolate them between k-points.", "Coordinates of k are in the reciprocal axes of the conventional cell.", "The remaining notes are on the crystal's structure and ground state.", "r²SCAN+U can choose the wrong magnetic order, or give one to a crystal that really has none."], "structure": {"cell": {"a": 5.359, "b": 7.403, "c": 5.026}, "sites": [["Sc", "4c", 0.0718, 0.25, 0.4748], ["Cr", "4a", 0, 0, 0], ["O", "4c", 0.4395, 0.25, 0.6388], ["O", "8d", 0.1911, 0.5701, 0.6847]], "relaxed_in": "r²SCAN+U (U = 1 eV on Cr)", "starting_structure": "a calculated one from the Materials Project"}, "values": {"band_gap_eV": 3.56, "gap_type": "indirect, but nearly direct", "valence_top_at": "zone-boundary point k = (0, 0, 0.5)", "conduction_bottom_at": "zone-boundary point k = (0.5, 0, 0.5)", "least_direct_gap_eV": 3.64, "least_direct_gap_at": "zone-boundary point k = (0.5, 0, 0.5)", "numerical_error_eV": 0.13, "band_gap_with_spin_orbit_eV": 3.56, "band_gap_in_r²SCAN_eV": 2.43, "quasiparticle_weight_at_valence_top": 0.71, "quasiparticle_weight_at_conduction_bottom": 0.73}, "ground_state": {"method": "r²SCAN+U", "program": "our DFT code", "energy_above_hull_meV_per_atom": 23, "band_gap_eV": 2.9, "magnetic_order": "antiferromagnetic"}, "notes_on_the_results": {"notes": ["By their charge within the atoms' spheres, the states at the top are 71% Cr d and 19% O p, and those at the bottom 65% Cr d and 14% Sc d. In these runs r²SCAN's own gap is 2.43 eV. The electrons' permittivity ε∞, in the RPA on r²SCAN's orbitals, is 5.3 on the finest mesh. The quasiparticles' weights Z are 0.71 at the top and 0.73 at the bottom.", "Convergence: meshes of 8 and 12 k-points, with the screening and the empty bands cut off at 100 eV, put the two edge states 3.84 eV apart. Extrapolating the mesh changes that by 0.00 eV, and extrapolating the basis by −0.28 eV. These steps are numerical, and only their sum is G₀W₀'s gap. The basis's effect was found on a coarse mesh, with cutoffs of up to 390 eV, and carried to these states by a fit on their orbitals. The gap's numerical error is about ±0.13 eV, mostly from the k-mesh.", "With spin–orbit coupling and the spins along c, the gap is 3.56 eV. The shifts are those of like states in PBEsol+U, at the edges' k-points and others near them in energy. They are found in a fixed potential, so any reordering of the d orbitals is left out. Self-consistent r²SCAN+U was tried first, but didn't finish, or didn't reach this state or find its like levels."]}, "run_times": {"this_property": ["Our DFT code, r²SCAN+U single point with band energies (20 atoms, 200 k-points, bands at 5 k-points, spin-polarised): 17 s on 16 vCPUs (AMD EPYC)."]}}